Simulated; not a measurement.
{"formula": "La2CoPtO6", "space_group": "P2_1/c", "property": "lattice thermal conductivity", "of": {"temperature_K": 600}, "method": {"name": "the phonons' Boltzmann equation with three-phonon, four-phonon and isotope scattering but none by spins, and wave-like tunnelling between branches, on forces from r²SCAN+U", "program": "The DFT code, phono3py 4.13 and FourPhonon 1.3, with our own scripts for the force constants", "known_error": "In our test of r²SCAN near 300 K on 7 crystals with such strongly damped phonons, it was typically a factor of 1.4 from the measured value, and mostly too low. None of those was a metal or a magnet, or held hydrogen."}, "notes": ["Those differ slightly, which adds to the error of any difference between the runs, and can by itself fail a check.", "The crystal is taken as perfectly ordered, and any mixing of its elements on one kind of site, as in a solid solution, would usually lower the conductivity, and greatly if their masses differ widely.", "The conductivity is a mean over directions, for the perfect lattice as it is at 0 K, whether or not that survives to this temperature.", "The force constants were fitted to the forces in 34 randomly displaced supercells, with Born charges found by perturbation theory with PBEsol+U, on the crystal as relaxed in that, with a U of 3.32 eV on Co.", "The forces are those of the antiferromagnetic state that was calculated, at 0 K. Heat that the spins carry is left out, and so is their scattering of phonons. That scattering would lower the lattice's part, above all where the spins are disordered. In our test at 300 K, MnF₂, MnO and MnTe, and NiO and Fe₂O₃ with a U, came out at 0.7 to 1.4 times their measured conductivities, but Cr₂O₃ at 3.4 times.", "The strongest bonds set the cubic forces' share, which says little of a loosely held atom.", "The carriers' medians are weighted by the heat that each mode carries, and that of the free path needn't be the product of the other two. These medians follow whichever modes still carry the heat, so more scattering can raise them.", "Branches are counted from the lowest at each wavevector.", "The phonons' mesh has 315 wavevectors, and a listed mode's share of the heat is that of all its equivalent wavevectors together. The modes nearest Γ also stand for the longer waves that the mesh misses, so their shares, and those of the lowest frequencies, depend on the mesh.", "Tunnelling between branches is in the conductivity, and is left out of the shares of the heat and of the medians.", "The grains' walls are taken to scatter every phonon. The values by axis within one grain have the bulk crystal's tunnelling.", "The heat capacity and the diffusivity too are the vibrations' alone.", "Wavevectors q are in the reciprocal axes of the conventional cell.", "The values leave out spin–orbit coupling.", "The remaining notes are on the crystal's structure and ground state.", "In our tests on oxides, the gap in r²SCAN with a U missed measured ones by 0.5 eV on average, and was about as often too wide as too narrow.", "r²SCAN+U can choose the wrong magnetic order, or give one to a crystal that really has none."], "caution": "Some of these results are doubtful; see the notes after them.", "values": {"conductivity_W_per_m_K": 2.5, "conductivity_by_axis_W_per_m_K": {"a": 2.6, "b": 2.2, "c": 2.5}, "principal_conductivities_W_per_m_K": [2.2, 2.5, 2.7], "isotopically_pure_conductivity_W_per_m_K": 2.5, "conductivity_in_100_nm_grains_W_per_m_K": 2.1, "conductivity_by_axis_within_one_100_nm_grain_W_per_m_K": {"a": 2.1, "b": 1.9, "c": 2.1}, "frequency_below_which_heat_is_carried_in_100_nm_grains_cm-1": {"50%": 61, "90%": 227}, "percent_of_heat_by_the_lowest_three_branches_in_100_nm_grains": 66, "lattice_thermal_diffusivity_mm2_per_s": 0.8, "isochoric_heat_capacity_MJ_per_m3_K": 3.1, "heat_carriers": {"median_free_path_nm": 16, "median_speed_km_per_s": 2.5, "median_lifetime_ps": 6.4, "percent_of_heat_capacity_that_carries_half_the_heat": 0.64}, "frequency_below_which_heat_is_carried_cm-1": {"50%": 55, "90%": 161}, "percent_of_heat_by_frequency_cm-1": {"0 to 50": 47, "50 to 100": 34, "100 to 150": 7, "150 to 200": 4, "200 to 250": 1, "250 to 300": 1, "300 to 350": 1, "350 to 400": 1, "over 400": 5}, "percent_of_heat_by_branch": {"1": 21, "2": 24, "3": 27, "4": 2, "5": 4, "6": 1, "7 to 60": 20}, "modes_that_carry_the_most_heat": [{"branch": 3, "at": "q = (1/9, 0, −1/5)", "equivalent_wavevectors": 2, "frequency_cm-1": 40, "speed_km_per_s": 5.1, "lifetime_ps": 21, "percent_of_heat": 4.8}, {"branch": 3, "at": "q = (1/9, 0, 0)", "equivalent_wavevectors": 2, "frequency_cm-1": 44, "speed_km_per_s": 5.2, "lifetime_ps": 16, "percent_of_heat": 4.2}, {"branch": 3, "at": "q = (0, 1/7, 1/5)", "equivalent_wavevectors": 4, "frequency_cm-1": 62, "speed_km_per_s": 4.9, "lifetime_ps": 8.0, "percent_of_heat": 3.2}, {"branch": 3, "at": "q = (1/9, 1/7, 0)", "equivalent_wavevectors": 4, "frequency_cm-1": 62, "speed_km_per_s": 4.9, "lifetime_ps": 7.1, "percent_of_heat": 2.9}, {"branch": 3, "at": "q = (1/9, 1/7, −1/5)", "equivalent_wavevectors": 4, "frequency_cm-1": 58, "speed_km_per_s": 4.8, "lifetime_ps": 7.1, "percent_of_heat": 2.7}, {"branch": 3, "at": "q = (0, 1/7, 0)", "equivalent_wavevectors": 2, "frequency_cm-1": 39, "speed_km_per_s": 4.3, "lifetime_ps": 13, "percent_of_heat": 2.6}, {"branch": 3, "at": "q = (0, 0, 1/5)", "equivalent_wavevectors": 2, "frequency_cm-1": 45, "speed_km_per_s": 5.2, "lifetime_ps": 8.5, "percent_of_heat": 2.1}, {"branch": 2, "at": "q = (0, 0, 1/5)", "equivalent_wavevectors": 2, "frequency_cm-1": 24, "speed_km_per_s": 2.9, "lifetime_ps": 24, "percent_of_heat": 1.9}], "heat_capacity_weighted_anharmonic_linewidth_percent_of_frequency": 5.3, "cubic_forces_at_classical_thermal_displacements_percent_of_harmonic": 24, "four_phonon_percent_of_heat_carrying_phonons_scattering": 10, "tunnelling_percent_of_conductivity": 21}, "structure": {"cell": {"a": 5.576, "b": 5.719, "c": 9.688, "beta": 125.13}, "sites": [["La", "4e", 0.2385, 0.0482, 0.7501], ["Co", "2a", 0, 0, 0], ["Pt", "2d", 0.5, 0, 0.5], ["O", "4e", 0.1611, 0.2022, 0.4543], ["O", "4e", 0.251, 0.7105, 0.4518], ["O", "4e", 0.3403, 0.024, 0.2521]], "relaxed_in": "r²SCAN+U (U = 2.3 eV on Co)", "starting_structure": "a calculated one from the Open Quantum Materials Database"}, "ground_state": {"method": "r²SCAN+U", "program": "dft", "energy_above_hull_meV_per_atom": 0, "magnetic_order": "antiferromagnetic"}, "notes_on_the_results": {"notes": ["The direction of the lowest principal value lies along b.", "The conductivity would be 9% higher without four-phonon scattering, and unchanged in the relaxation-time approximation.", "Our own correction for the longest sound waves, which phono3py's mesh samples poorly, gives 13% of the conductivity.", "Tunnelling isn't calculated again for the mean values without four-phonon scattering, with one isotope of each element and in grains, but is held at 0.51 W/(m K).", "By the fitted force constants, the lowest optical mode at Γ is 77 cm⁻¹, with 77% of its kinetic energy on La and 14% on Pt; and the lowest mode of the waves that double the cell, at q = (0, 0, 1/2), is 53 cm⁻¹, moving the atoms mostly along a, with 51% of its kinetic energy on La, 27% on Pt and 14% on O.", "At 600 K its phonons are strongly damped. Heat then also shifts their frequencies, which is left out, and can change the value by a third or more.", "A separate calculation of its harmonic spectrum, by frozen waves, found no imaginary mode at its own wavevectors."]}, "run_times": {"this_property": ["Drawing of randomly displaced supercells: 3 s on 4 vCPUs (Intel Xeon).", "r²SCAN+U single point, 33 runs (spin-polarised): from 1.9 min (120 atoms, 4 k-points) to 32 min (200 atoms, 6 k-points) on 16 vCPUs (AMD EPYC), summing to 6.7 h.", "r²SCAN+U single point (200 atoms, 6 k-points, spin-polarised): 29 min on 32 vCPUs (AMD EPYC).", "r²SCAN+U single point, with its SCF unconverged, 4 runs (spin-polarised): from 38 min (160 atoms, 3 k-points) to 88 min (200 atoms, 2 k-points) on 16 vCPUs (AMD EPYC), summing to 4.3 h.", "r²SCAN+U single point, 5 runs (spin-polarised): from 35 min (200 atoms, 1 k-point) to 3.1 h (200 atoms, 2 k-points) on 32 vCPUs, summing to 11 h.", "r²SCAN+U single point, unfinished (160 atoms, 6 k-points, spin-polarised): 5.0 h on 16 vCPUs (AMD EPYC).", "PBEsol+U single point, 2 runs (40 atoms, 16 k-points, spin-polarised): 47 to 95 s each on 4 vCPUs (AMD EPYC).", "PBEsol+U single point (40 atoms, 80 k-points, spin-polarised): 50 s on 16 vCPUs (AMD EPYC).", "PBEsol+U search for the lowest filling of the orbitals (40 atoms, 9 k-points, spin-polarised, light settings): 3.1 min on 4 vCPUs (AMD EPYC).", "PBEsol+U relaxation (40 atoms, 16 k-points, spin-polarised, 6 steps): 45 s on 16 vCPUs (AMD EPYC).", "PBEsol+U single point with band energies, 3 runs (40 atoms, 80 k-points, spin-polarised): from 59 s (bands at 42 k-points) to 91 s (bands at 61 k-points) on 16 vCPUs (AMD EPYC), summing to 3.8 min.", "PBEsol+U DFPT permittivity and Born charges with their ground state (40 atoms, 32 k-points, 128-point k-mesh for the field's response in a reduced basis, spin-polarised): 8.8 min on 32 vCPUs (AMD EPYC).", "phono3py and FourPhonon, phonon Boltzmann transport with three-phonon scattering and randomly sampled four-phonon processes, after a fit of force constants to given forces (20 atoms, 315 three-phonon q-points): 4.9 min on 16 vCPUs (AMD EPYC).", "Together these used 619 vCPU-hours."]}}